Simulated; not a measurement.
{"series": "Permittivity and gap: perovskite PbMO₃, stress-free", "what_changes": "M", "about": "These values are gathered from the members' own records, and the series may have further members that aren't given here. A pair of members is compared in the methods that have both. The methods disagree on it if two put it in opposite orders, each by more than any stated margin, and it's otherwise too close to tell if one is within that margin. Signs are counted likewise. A percentage is null where the mean size is within the margin. Agreement between methods doesn't show that they're right.", "quantities": [{"quantity": "1000 over the mean static permittivity", "methods_and_checks": [{"for": ["Hf", "Sn", "Zr"], "about": "DFT in VASP at 0 K, in small ordered cells, from structures that the learned potential PET-MAD proposed. Each functional has its own relaxations. A ferroelectric cell's permittivity is that of one frozen domain. So a dopant or strain that makes it more polar can lower it here, and yet raise it at room temperature, by bringing the Curie point nearer. No such permittivity has a check against measurements. Of the checks against measurements that bear on such cells, r²SCAN+rVV10 passed 2 and missed none, as the members' records say."}, {"for": ["Ti"], "about": "DFT in VASP at 0 K, in small ordered cells, from structures that the learned potential PET-MAD proposed. Each functional has its own relaxations. A ferroelectric cell's permittivity is that of one frozen domain. So a dopant or strain that makes it more polar can lower it here, and yet raise it at room temperature, by bringing the Curie point nearer. No such permittivity has a check against measurements. Of the checks against measurements that bear on such cells, r²SCAN+rVV10 passed 2 and missed 2, as the members' records say."}], "members": [{"member": "Hf", "note": "By formal charges, its ions' shifts give a polarisation in µC/cm² of 36 in r²SCAN+rVV10, 36.1 in PBEsol and 36.5 in the LDA. Its own record lists a doubt.", "r²SCAN+rVV10": 11.9, "PBEsol": 13.3, "LDA": 14.5}, {"member": "Sn", "note": "By formal charges, its ions' shifts give a polarisation in µC/cm² of 27.6 in r²SCAN+rVV10, 30.8 in PBEsol and 31 in the LDA. Its own record lists a doubt.", "r²SCAN+rVV10": 15.2, "PBEsol": 19.7, "LDA": 20.0}, {"member": "Ti", "note": "By formal charges, its ions' shifts give a polarisation in µC/cm² of 61.8 in r²SCAN+rVV10, 65.4 in PBEsol and 51.2 in the LDA. Its own record lists a doubt.", "r²SCAN+rVV10": 14.6, "PBEsol": 16.2, "LDA": 8.0}, {"member": "Zr", "note": "By formal charges, its ions' shifts give a polarisation in µC/cm² of 42.4 in r²SCAN+rVV10, 41.8 in PBEsol and 41.4 in the LDA. Its own record lists a doubt.", "r²SCAN+rVV10": 13.3, "PBEsol": 14.1, "LDA": 14.9}], "agreement": {"margin": 0.4, "all methods": {"on_each_member's_sign": {"agree": 4, "disagree": 0}, "on_each_pair's_order": {"agree": 3, "disagree": 2, "too_close_to_tell": 1}}, "PBEsol against r²SCAN+rVV10": {"on_each_member's_sign": {"agree": 4, "disagree": 0}, "on_each_pair's_order": {"agree": 6, "disagree": 0}, "mean_difference": 2.07, "mean_absolute_difference_as_percent_of_the_mean_size": 15.1, "mean_absolute_difference_in_changes_between_members_as_percent_of_their_mean_size": 100.9}, "LDA against r²SCAN+rVV10": {"on_each_member's_sign": {"agree": 4, "disagree": 0}, "on_each_pair's_order": {"agree": 3, "disagree": 2, "too_close_to_tell": 1}, "mean_difference": 0.6, "mean_absolute_difference_as_percent_of_the_mean_size": 28.4, "mean_absolute_difference_in_changes_between_members_as_percent_of_their_mean_size": 314.3}}}, {"quantity": "the permittivity between fields of ±1 MV/cm along the most polarisable axis", "methods_and_checks": [{"for": ["Hf", "Sn", "Zr"], "about": "DFT in VASP at 0 K, in small ordered cells, from structures that the learned potential PET-MAD proposed. Each functional has its own relaxations. For such cells it has no check against measurements."}, {"for": ["Ti"], "about": "DFT in VASP at 0 K, in small ordered cells, from structures that the learned potential PET-MAD proposed. Each functional has its own relaxations. Of the checks against measurements that bear on such cells, r²SCAN+rVV10 passed none and missed 1, as the members' records say."}], "members": [{"member": "Hf", "note": "The field switches it in r²SCAN+rVV10. Its own record lists a doubt.", "r²SCAN+rVV10": 410.0, "PBEsol": 82.1, "LDA": 73.3}, {"member": "Sn", "note": "Its own record lists a doubt.", "r²SCAN+rVV10": 74.9, "PBEsol": 52.3, "LDA": 51.5}, {"member": "Ti", "note": "Its own record lists a doubt.", "r²SCAN+rVV10": 89.8, "PBEsol": 81.0, "LDA": 165.0}, {"member": "Zr", "note": "Its own record lists a doubt.", "r²SCAN+rVV10": 86.7, "PBEsol": 75.0, "LDA": 69.0}], "agreement": {"margin": 2.4, "all methods": {"on_each_member's_sign": {"agree": 4, "disagree": 0}, "on_each_pair's_order": {"agree": 5, "disagree": 1}}, "PBEsol against r²SCAN+rVV10": {"on_each_member's_sign": {"agree": 4, "disagree": 0}, "on_each_pair's_order": {"agree": 5, "disagree": 0, "too_close_to_tell": 1}, "mean_difference": -92.8, "mean_absolute_difference_as_percent_of_the_mean_size": 56.1, "mean_absolute_difference_in_changes_between_members_as_percent_of_their_mean_size": 96.0}, "LDA against r²SCAN+rVV10": {"on_each_member's_sign": {"agree": 4, "disagree": 0}, "on_each_pair's_order": {"agree": 5, "disagree": 1}, "mean_difference": -75.7, "mean_absolute_difference_as_percent_of_the_mean_size": 68.5, "mean_absolute_difference_in_changes_between_members_as_percent_of_their_mean_size": 123.1}}}, {"quantity": "the gap, in eV", "methods_and_checks": ["DFT in VASP at 0 K, in small ordered cells, from structures that the learned potential PET-MAD proposed. Each functional has its own relaxations, but for the hybrids and any G₀W₀, which are on the r²SCAN+rVV10 structures. Of the checks against measurements that bear on such cells, HSE06 passed 1 and missed none, as the members' records say."], "members": [{"member": "Hf", "note": "Its own record lists a doubt.", "r²SCAN+rVV10": 3.38, "PBEsol": 2.9, "LDA": 2.91, "HSE06": 4.04, "dielectric-dependent hybrid": 4.13}, {"member": "Sn", "note": "Its own record lists a doubt.", "r²SCAN+rVV10": 2.2, "PBEsol": 1.58, "LDA": 1.72, "HSE06": 2.86, "dielectric-dependent hybrid": 2.91}, {"member": "Ti", "note": "Its own record lists a doubt.", "r²SCAN+rVV10": 2.06, "PBEsol": 1.7, "LDA": 1.53, "HSE06": 2.97, "dielectric-dependent hybrid": 2.84}, {"member": "Zr", "note": "Its own record lists a doubt.", "r²SCAN+rVV10": 3.42, "PBEsol": 2.95, "LDA": 2.94, "HSE06": 4.09, "dielectric-dependent hybrid": 4.16}], "agreement": {"margin": 0.02, "all methods": {"on_each_member's_sign": {"agree": 4, "disagree": 0}, "on_each_pair's_order": {"agree": 5, "disagree": 1}}, "PBEsol against r²SCAN+rVV10": {"on_each_member's_sign": {"agree": 4, "disagree": 0}, "on_each_pair's_order": {"agree": 5, "disagree": 1}, "mean_difference": -0.482, "mean_absolute_difference_as_percent_of_the_mean_size": 17.5, "mean_absolute_difference_in_changes_between_members_as_percent_of_their_mean_size": 15.0}, "LDA against r²SCAN+rVV10": {"on_each_member's_sign": {"agree": 4, "disagree": 0}, "on_each_pair's_order": {"agree": 6, "disagree": 0}, "mean_difference": -0.49, "mean_absolute_difference_as_percent_of_the_mean_size": 17.7, "mean_absolute_difference_in_changes_between_members_as_percent_of_their_mean_size": 3.4}, "HSE06 against r²SCAN+rVV10": {"on_each_member's_sign": {"agree": 4, "disagree": 0}, "on_each_pair's_order": {"agree": 5, "disagree": 1}, "mean_difference": 0.725, "mean_absolute_difference_as_percent_of_the_mean_size": 26.2, "mean_absolute_difference_in_changes_between_members_as_percent_of_their_mean_size": 14.4}, "dielectric-dependent hybrid against r²SCAN+rVV10": {"on_each_member's_sign": {"agree": 4, "disagree": 0}, "on_each_pair's_order": {"agree": 6, "disagree": 0}, "mean_difference": 0.745, "mean_absolute_difference_as_percent_of_the_mean_size": 26.9, "mean_absolute_difference_in_changes_between_members_as_percent_of_their_mean_size": 4.2}}}]}